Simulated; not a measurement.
{"formula": "ScZrTi", "space_group": "Cmcm", "property": "electric field gradients and quadrupole couplings", "method": {"name": "r²SCAN", "program": "dft", "known_error": "In our tests on 74 crystals, none a known magnet or with a U, 83 quadrupole couplings lay typically 10% from the measured ones, but small ones can be far off, and in four salts with nearly degenerate d orbitals Fe's Mössbauer splittings were mostly 1.6 to 3 times too large."}, "notes": ["The gradients are for atoms at rest. Vzz is the tensor's principal value of largest size. A coupling is the size of eQVzz/h, for the isotope's tabulated quadrupole moment Q (Stone, IAEA, INDC(NDS)-0833, 2021).", "The gradients are those of the magnetic state, whose order, uneven filling of the orbitals or slight distortion can give a site a gradient or an asymmetry that the structure's symmetry forbids. Where it makes a site's atoms differ, the largest is given. An NQR line leaves out the hyperfine field of that order, which would split it.", "The remaining notes are on the crystal's structure and ground state.", "r²SCAN can give a metal moments that are too large, or that the real one lacks, and can choose the wrong order."], "caution": "Some of these results are doubtful; see the notes after them.", "structure": {"cell": {"a": 4.966, "b": 15.505, "c": 3.413}, "sites": [["Sc", "4c", 0, 0.2254, 0.25], ["Zr", "4c", 0, 0.5852, 0.25], ["Ti", "4c", 0, 0.9369, 0.25]], "relaxed_in": "r²SCAN", "starting_structure": "a calculated one from the Alexandria database"}, "values": {"sites": {"Sc": {"Vzz_1e21_V_per_m2": 2.87, "asymmetry": 0.64, "Vzz_axis": "along a", "isotope": "45Sc", "quadrupole_coupling_size_MHz": 15.3, "highest_NQR_line_MHz": 3.13}, "Zr": {"Vzz_1e21_V_per_m2": 2.17, "asymmetry": 0.94, "isotope": "91Zr", "quadrupole_coupling_size_MHz": 9.25, "highest_NQR_line_MHz": 2.47}, "Ti": {"Vzz_1e21_V_per_m2": 1.97, "asymmetry": 0.04, "isotope": "49Ti", "quadrupole_coupling_size_MHz": 11.8, "highest_NQR_line_MHz": 2.53}}}, "ground_state": {"method": "r²SCAN", "program": "dft", "energy_above_hull_meV_per_atom": 78, "magnetic_order": "antiferromagnetic"}, "notes_on_the_results": {"notes": ["At Zr and Ti, a coarser mesh of k-points may change the gradient by up to a quarter, or by 0.04 × 10²¹ V/m² where it is small.", "Where the asymmetry is near 1, Vzz's sign and axis say little.", "The remaining notes are on the crystal's structure and ground state.", "The crystal's relaxation began in space group P2_1/m with 6 atoms in the primitive cell, and ended within 0.03 Å of the higher symmetry of space group Cmcm."]}, "run_times": {"this_property": ["r²SCAN single point with electric field gradients, 2 runs (12 atoms, spin-polarised): 16 s (320 k-points) and 1.7 min (672 k-points) on 16 vCPUs."]}}